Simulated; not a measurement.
{"material": "amorphous SiO₂/largely crystalline HfO₂ with an oxide layer of 50% Be and 50% Ho, at 10.9×10¹⁴ cations/cm²", "family": "thinner and thicker dipole layers between amorphous silica and largely crystalline hafnia", "design": {"dopant": "Ho", "codopant": "Be", "share": 50, "cations": 12}, "added_cations_1e14_per_cm2": {"Be": 5.44, "Ho": 5.44}, "method": "Learned potentials made this structure. NEP89 quenched the two films, and PET-MAD relaxed them, and then, with every mass set to 25 u, melted the middle of the stack at 5000 K, held it at 3200 K for 4.5 ps, cooled it to 1400 K in 9 ps and then to 100 K, and relaxed it. r²SCAN in our DFT code at 500 eV (PAW, Γ point, dipole correction) then relaxed it for up to 12 steps, towards 0.12 eV/Å. Atoms tagged 0 stayed where the potentials put them, and those tagged 2 moved as one body. The undoped stacks' and crystalline oxides' values were calculated beforehand in our DFT code, with the same PAW files. A threshold shift is the vacuum step of a blank, which is the same stack with a layer of HfO₂, less this stack's. The learned potential is poor for open 4f shells, so it melted Y in place of Ho, and only the DFT relaxation tells the two apart. There Ho is trivalent, with its 4f electrons held in the core, so their levels are left out of the gap. The blank's layer has as many cations as this one. What HSE06 adds to the blank is taken from a blank with eight. No cell was tested for whether bonds still join the silica to the hafnia.", "check_against_measurements": "At this dose the method failed its check. With La, Al and Y, mean shifts from the blank were 0.37 V off, where predicting no shift gives 0.29, though the three came out in the measured order. From the stack with no layer, which wasn't the check's zero, they were 0.20 V off. The measured values were interpolated or scaled from other doses, and the other elements and quantities are unchecked at this one. No measured shift was compared for Be. No measured shift was compared for Ho.", "limits": "There is no silicon channel, gate metal or fixed charge, and the layer was put at the interface by hand. The potentials have no explicit long-range electrostatics. PET-MAD's energies favour large dipoles more than r²SCAN's do, so it probably exaggerates differences between layers. The slab's free faces can set its gap. The melt's height is fixed by an assumed volume for each oxide, which the added thickness mostly repeats.", "note": "This is one small glass. Its step scatters from glass to glass by 0.6 to 1.2 V, depending on the layer, so only the mean of many is a prediction. A state's shares are as our DFT code divides it among the atoms, and another division would give other shares.", "caution": "Some of these results are doubtful; see the notes after them.", "zero_of_the_shifts": "The blank only adds HfO₂ to HfO₂, which should shift nothing, yet its vacuum step lies 0.41 ± 0.05 V from that of the stack with no layer, for an unknown cause. So the zero of these shifts is unsure by about that much, and those from the blank were mostly more negative than the measured ones. This layer's mean shift is negative from the blank and positive from the stack with no layer, so the calculation doesn't show which way it moves a threshold.", "threshold_shift_of_all_cells_V": {"mean": -0.375, "standard_error": 0.075, "cells": 128, "mean_from_the_stack_with_no_layer": 0.035}, "r2SCAN": {"vacuum_step_hafnia_less_silica_eV": -0.928, "slab_gap_eV": 4.29, "highest_filled_state_shares": {"O": 0.95, "Si": 0.01, "Hf": 0.02, "Ho": 0.01, "Be": 0.02}, "lowest_empty_state_shares": {"O": 0.4, "Si": 0.0, "Hf": 0.6, "Ho": 0.0, "Be": 0.0}, "threshold_shift_V": -0.876, "largest_force_left_eV_per_angstrom": 0.319, "dopants": {"Be": {"effective_coordination_number": 3.15, "oxygen_bond_angstrom": 1.587, "share_of_its_oxygens_on_Si": 0.63, "share_of_its_oxygens_on_Hf": 0.47}, "Ho": {"effective_coordination_number": 5.27, "oxygen_bond_angstrom": 2.256, "share_of_its_oxygens_on_Si": 0.56, "share_of_its_oxygens_on_Hf": 0.52}}, "Si_O_Si_bridges": 36, "oxygens_on_one_Si": 24, "O_O_bonds": 0}, "structure_from_the_learned_potentials": {"cell_angstrom": [10.5, 10.5, 29.0], "elements": "O O Si O O O O O O Si Si O Si Si Si O O O Si O O O Si O O O Si Si O O Si O O O Si O Si O O Si O O O O O Si O Si O Si Si O O Si Si Si O O O O O Si O O O O Si Si O O O O Hf Hf O Hf O O Hf O Hf O O Hf Hf O Hf O Hf O O O O O O Hf O O O O O Hf O Hf O O Hf Hf O O Hf O O O O O O O O O Hf O O O O Hf O O Hf Hf Hf O O Hf O Hf Hf O O O O O Hf O Ho O O O O O Ho O Be O O Be O Ho O Ho Be Ho O Be O Ho Be O O Be O", "tags": "100001000111110101000100000111101001000111011101100111001001000100101010111212121111222121222211111122111121212122212122121122121111222222221122111111111111111111111111111", "positions_angstrom": [[5.43, 4.062, 10.126], [2.27, 1.735, 8.286], [4.449, 5.534, 6.088], [8.019, 7.15, 5.096], [8.524, 3.012, 6.32], [0.495, 4.226, 10.32], [5.318, 6.712, 5.348], [0.569, 9.319, 8.536], [6.514, 10.289, 7.586], [2.804, 0.793, 9.491], [0.86, 6.367, 12.299], [5.862, 8.618, 9.641], [0.625, 3.208, 13.621], [0.332, 0.909, 11.378], [6.81, 8.898, 8.404], [9.24, 8.662, 14.42], [5.598, 1.404, 5.723], [8.356, 9.039, 9.059], [6.651, 0.181, 5.988], [6.735, 7.722, 7.294], [9.37, 0.597, 7.739], [4.012, 3.401, 12.316], [8.494, 4.187, 7.433], [1.124, 5.967, 8.211], [9.398, 8.479, 6.787], [2.342, 7.92, 7.065], [1.857, 1.486, 6.698], [9.717, 3.299, 10.017], [6.3, 10.184, 11.673], [0.697, 2.073, 12.476], [8.82, 7.375, 15.342], [7.057, 4.287, 8.133], [0.714, 4.768, 12.957], [2.818, 5.676, 5.994], [5.484, 4.293, 8.478], [3.903, 1.769, 10.214], [4.62, 2.615, 6.221], [8.17, 0.663, 5.551], [8.886, 5.684, 7.017], [4.76, 8.289, 13.424], [10.061, 10.15, 11.96], [4.298, 6.997, 14.406], [1.88, 10.378, 6.466], [1.429, 7.352, 13.377], [1.548, 2.781, 14.824], [1.592, 5.243, 9.696], [4.791, 5.529, 7.684], [3.985, 3.337, 10.726], [4.286, 8.529, 11.932], [1.972, 9.331, 7.7], [1.638, 6.504, 6.745], [8.499, 3.926, 10.917], [9.895, 1.739, 10.315], [5.553, 3.655, 16.399], [9.27, 1.555, 6.416], [6.573, 7.714, 5.674], [1.632, 6.382, 10.867], [0.367, 1.914, 6.139], [4.869, 4.063, 5.488], [7.843, 0.524, 13.375], [4.868, 2.918, 7.822], [9.285, 6.987, 6.134], [3.149, 9.836, 8.692], [5.274, 1.275, 13.798], [9.59, 3.572, 8.461], [6.321, 9.27, 5.201], [6.433, 0.994, 12.657], [9.541, 9.507, 8.043], [1.705, 0.49, 10.628], [3.066, 2.214, 5.901], [2.963, 4.336, 9.842], [0.346, 6.641, 5.743], [4.861, 4.526, 19.663], [8.154, 4.395, 19.848], [10.109, 0.23, 20.134], [3.063, 0.788, 22.367], [4.828, 0.592, 18.042], [8.313, 9.88, 21.888], [4.898, 10.023, 19.751], [6.562, 7.475, 23.902], [10.228, 1.658, 18.444], [7.022, 0.201, 16.108], [10.063, 5.771, 20.233], [3.109, 1.872, 18.189], [10.063, 6.036, 22.378], [3.059, 4.662, 23.852], [8.316, 3.371, 23.475], [6.403, 8.001, 13.396], [4.814, 8.623, 23.472], [6.555, 0.582, 20.346], [1.314, 7.152, 22.086], [4.812, 1.907, 22.081], [4.814, 7.154, 22.084], [3.061, 9.912, 23.835], [9.487, 3.362, 14.025], [8.098, 9.842, 19.758], [1.344, 2.936, 18.169], [1.396, 0.439, 18.195], [8.291, 0.753, 18.339], [8.687, 8.16, 18.775], [10.062, 7.474, 23.901], [3.063, 6.035, 22.378], [2.926, 5.799, 20.244], [1.38, 4.322, 19.735], [3.224, 1.171, 16.178], [9.864, 3.167, 19.733], [6.562, 6.038, 22.375], [5.014, 10.48, 16.0], [10.067, 2.222, 23.895], [3.218, 3.294, 19.794], [8.313, 8.626, 23.473], [5.052, 8.604, 16.771], [8.318, 4.63, 21.895], [1.317, 1.906, 22.076], [1.309, 9.878, 21.888], [6.521, 3.389, 19.51], [6.565, 9.918, 23.844], [3.09, 0.662, 20.172], [4.818, 9.879, 21.889], [10.068, 4.664, 23.852], [1.54, 9.773, 19.794], [3.063, 2.218, 23.902], [6.638, 5.842, 20.2], [0.987, 8.093, 18.928], [4.809, 4.628, 21.896], [4.812, 3.371, 23.476], [6.59, 2.326, 11.816], [6.564, 4.665, 23.846], [2.85, 7.016, 18.439], [8.908, 4.919, 12.711], [10.058, 6.777, 18.428], [7.407, 7.482, 16.031], [8.312, 7.155, 22.084], [10.065, 0.787, 22.368], [6.563, 2.225, 23.898], [1.313, 8.622, 23.473], [6.563, 0.789, 22.37], [3.066, 7.472, 23.904], [10.062, 9.916, 23.843], [8.314, 1.906, 22.082], [3.35, 8.665, 19.528], [2.661, 7.673, 16.51], [1.316, 3.371, 23.474], [1.313, 4.627, 21.893], [6.549, 7.142, 17.98], [6.407, 5.063, 16.441], [10.124, 7.218, 16.323], [8.629, 5.26, 18.019], [6.942, 4.876, 12.591], [4.449, 3.44, 17.567], [1.212, 8.512, 15.105], [6.84, 2.651, 16.658], [1.861, 1.34, 15.369], [4.068, 9.339, 14.546], [6.351, 8.737, 19.441], [4.689, 2.774, 13.603], [8.62, 5.886, 14.564], [9.114, 0.48, 15.072], [5.05, 3.702, 14.844], [6.136, 5.911, 14.39], [6.845, 3.735, 11.388], [8.23, 9.073, 12.306], [9.509, 2.134, 16.606], [7.31, 1.239, 17.213], [1.321, 5.624, 18.193], [8.581, 4.035, 16.176], [4.019, 7.951, 15.753], [0.819, 0.162, 15.183], [9.722, 6.626, 12.052], [5.34, 9.124, 10.976], [4.632, 6.072, 18.328]]}, "structure_after_r2SCAN": {"cell_angstrom": [10.5, 10.5, 29.0], "elements": "O O Si O O O O O O Si Si O Si Si Si O O O Si O O O Si O O O Si Si O O Si O O O Si O Si O O Si O O O O O Si O Si O Si Si O O Si Si Si O O O O O Si O O O O Si Si O O O O Hf Hf O Hf O O Hf O Hf O O Hf Hf O Hf O Hf O O O O O O Hf O O O O O Hf O Hf O O Hf Hf O O Hf O O O O O O O O O Hf O O O O Hf O O Hf Hf Hf O O Hf O Hf Hf O O O O O Hf O Ho O O O O O Ho O Be O O Be O Ho O Ho Be Ho O Be O Ho Be O O Be O", "tags": "100001000111110101000100000111101001000111011101100111001001000100101010111212121111222121222211111122111121212122212122121122121111222222221122111111111111111111111111111", "positions_angstrom": [[5.322, 4.153, 10.096], [2.27, 1.735, 8.286], [4.449, 5.534, 6.088], [8.019, 7.15, 5.096], [8.524, 3.012, 6.32], [0.289, 4.524, 10.392], [5.318, 6.712, 5.348], [0.569, 9.319, 8.536], [6.514, 10.289, 7.586], [2.821, 0.799, 9.489], [1.049, 6.702, 12.131], [5.902, 8.644, 9.66], [0.828, 3.592, 13.426], [0.487, 1.164, 11.426], [6.81, 8.898, 8.404], [9.282, 8.983, 14.055], [5.598, 1.404, 5.723], [8.363, 9.062, 9.079], [6.651, 0.181, 5.988], [6.735, 7.722, 7.294], [9.37, 0.597, 7.739], [3.817, 3.51, 12.243], [8.494, 4.187, 7.433], [1.124, 5.967, 8.211], [9.398, 8.479, 6.787], [2.342, 7.92, 7.065], [1.857, 1.486, 6.698], [9.679, 3.396, 10.022], [6.235, 10.588, 11.363], [0.99, 2.449, 12.284], [8.993, 7.696, 15.002], [7.057, 4.287, 8.133], [0.922, 5.169, 12.87], [2.818, 5.676, 5.994], [5.484, 4.293, 8.478], [3.918, 1.797, 10.183], [4.62, 2.615, 6.221], [8.17, 0.663, 5.551], [8.886, 5.684, 7.017], [4.749, 8.583, 13.196], [10.129, 10.588, 12.211], [4.436, 7.255, 14.155], [1.88, 10.378, 6.466], [1.646, 7.769, 13.092], [1.641, 3.161, 14.69], [1.558, 5.306, 9.683], [4.791, 5.529, 7.684], [3.888, 3.38, 10.673], [4.214, 8.881, 11.74], [1.972, 9.331, 7.7], [1.638, 6.504, 6.745], [8.399, 3.944, 10.845], [10.01, 1.869, 10.313], [5.745, 3.965, 16.053], [9.27, 1.555, 6.416], [6.573, 7.714, 5.674], [1.819, 6.519, 10.713], [0.367, 1.914, 6.139], [4.869, 4.063, 5.488], [7.836, 0.826, 13.03], [4.868, 2.918, 7.822], [9.285, 6.987, 6.134], [3.149, 9.836, 8.692], [5.251, 1.376, 13.718], [9.59, 3.572, 8.461], [6.321, 9.27, 5.201], [6.36, 1.248, 12.513], [9.541, 9.507, 8.043], [1.73, 0.505, 10.636], [3.066, 2.214, 5.901], [2.786, 4.244, 9.77], [0.346, 6.641, 5.743], [5.033, 4.86, 19.269], [8.331, 4.734, 19.448], [10.28, 0.581, 19.748], [3.232, 1.133, 21.963], [4.992, 0.929, 17.662], [8.481, 10.225, 21.484], [5.075, 10.355, 19.357], [6.73, 7.82, 23.497], [10.379, 1.959, 18.044], [7.208, 0.51, 15.686], [10.22, 6.103, 19.838], [3.278, 2.208, 17.832], [10.231, 6.381, 21.974], [3.227, 5.007, 23.448], [8.485, 3.716, 23.07], [6.421, 8.429, 13.093], [4.983, 8.968, 23.068], [6.728, 0.914, 19.943], [1.483, 7.497, 21.682], [4.98, 2.252, 21.677], [4.982, 7.499, 21.679], [3.229, 10.257, 23.431], [9.649, 3.667, 13.675], [8.262, 10.155, 19.366], [1.496, 3.246, 17.796], [1.55, 0.751, 17.792], [8.472, 1.013, 17.938], [8.827, 8.462, 18.379], [10.23, 7.819, 23.497], [3.232, 6.38, 21.974], [3.087, 6.136, 19.868], [1.523, 4.645, 19.336], [3.381, 1.522, 15.847], [10.01, 3.483, 19.329], [6.731, 6.383, 21.971], [5.184, 10.816, 15.663], [10.235, 2.566, 23.491], [3.375, 3.653, 19.409], [8.482, 8.971, 23.069], [5.25, 8.896, 16.449], [8.486, 4.975, 21.491], [1.486, 2.251, 21.672], [1.477, 10.223, 21.484], [6.694, 3.734, 19.135], [6.734, 10.263, 23.44], [3.258, 1.015, 19.771], [4.987, 10.224, 21.485], [10.236, 5.009, 23.448], [1.707, 10.113, 19.401], [3.232, 2.563, 23.497], [6.817, 6.19, 19.784], [1.136, 8.413, 18.604], [4.977, 4.973, 21.492], [4.981, 3.716, 23.072], [6.307, 2.787, 12.051], [6.732, 5.01, 23.442], [3.013, 7.347, 18.117], [9.093, 5.253, 12.398], [10.225, 7.111, 18.037], [7.554, 7.734, 15.655], [8.48, 7.5, 21.68], [10.233, 1.132, 21.964], [6.731, 2.569, 23.493], [1.482, 8.967, 23.068], [6.731, 1.134, 21.965], [3.234, 7.817, 23.5], [10.231, 10.261, 23.439], [8.483, 2.251, 21.677], [3.508, 9.016, 19.164], [2.797, 8.016, 16.222], [1.484, 3.716, 23.07], [1.482, 4.972, 21.489], [6.702, 7.477, 17.629], [6.59, 5.374, 16.135], [10.312, 7.627, 15.956], [8.845, 5.559, 17.607], [7.101, 5.331, 12.338], [4.632, 3.765, 17.209], [1.437, 8.908, 14.819], [7.028, 2.965, 16.298], [2.016, 1.695, 15.094], [4.033, 9.574, 14.35], [6.514, 9.06, 19.079], [4.883, 3.032, 13.321], [8.834, 6.189, 14.244], [9.34, 0.8, 14.564], [5.296, 4.017, 14.49], [6.33, 6.306, 14.153], [6.842, 4.048, 11.396], [8.206, 9.423, 12.058], [9.58, 2.387, 16.206], [7.625, 1.56, 16.732], [1.487, 5.95, 17.812], [8.721, 4.332, 15.817], [4.152, 8.279, 15.493], [0.999, 0.518, 14.873], [9.932, 6.949, 11.793], [5.324, 9.396, 10.839], [4.794, 6.412, 17.956]]}, "notes_on_the_results": {"known_limit": "Where our DFT code holds a lanthanide's 4f shell in the core, it uses pslibrary's PAW files with an added f projector. That projector was set by agreement with VASP, so a repeat in VASP isn't wholly independent. "}, "run_times": ["melt and quench of 2 cells with the learned potential PET-MAD, 64 runs (171 atoms): 2,297 to 5,352 s each on 4 vCPUs (AMD EPYC, Intel Xeon).", "r²SCAN relaxation in our DFT code, 128 runs (171 atoms): 134 to 730 s each on 16 vCPUs (AMD EPYC, Intel Xeon).", "HSE06 single point in our DFT code, 4 runs (171 atoms): 404 to 484 s each on 16 vCPUs (AMD EPYC)."]}